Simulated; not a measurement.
{"formula": "Ba6IrPt2Au", "space_group": "R3", "property": "relaxed structure and formation energy", "method": {"name": "r²SCAN", "program": "our DFT code", "known_error": "On alloys and other crystals with few anions or none in our tests, it missed measured formation enthalpies by 0.05 eV per atom and volumes by 1.5% on average. Its competing phases and elements may have used any of our builds. Put on one zero, their energies agreed within 0.13 meV per atom in nine of ten, but about one magnetic run in fifty ended in another state."}, "notes": ["A learned potential took the relaxation's first steps, and DFT finished it. No distortion of lower symmetry was looked for, except any that an order of spins or orbitals brings, so the crystal may be unstable against one.", "The values with spin–orbit coupling rest on a further run, with no atom moved and the spins started along c. All the others leave it out. In our tests on six compounds, our DFT code and VASP differed by 0.01 eV per atom on average in the coupling's effect on the formation energy.", "The hull is built from a list of measured and predicted phases of these elements, in the same method. Most of those were relaxed by a learned potential and then loosely by DFT, which in a few left the potential's cell as it was.", "In our tests the cohesive energies of 22 transition metals missed by 0.4 eV per atom on average, and a compound carries its elements' errors in proportion.", "The states at the Fermi level are averaged over about 0.1 eV.", "A label such as Ba1 counts that element's sites, in the structure's order.", "The formation energy is relative to bcc Ba, fcc Ir, fcc Pt and fcc Au.", "Our list of phases has no other structure of this formula, so none was compared."], "caution": "Some of these results are doubtful; see the notes after them.", "values": {"formation_energy_eV_per_atom": -0.573, "energy_above_hull_meV_per_atom": 83, "cohesive_energy_eV_per_atom": 3.99, "band_gap_eV": 0.0, "states_at_fermi_level_per_eV_per_atom": 0.55, "unenhanced_sommerfeld_coefficient_mJ_per_K2_per_mol_of_atoms": 1.3, "density_g_per_cm3": 6.75, "volume_Å3_per_atom": 39.45, "magnetic_order": "ferromagnetic", "kind_of_order_is_decided_in_this_method": false, "net_moment_μB_per_formula_unit": 0.41, "formation_energy_with_spin_orbit_eV_per_atom": -0.52, "band_gap_with_spin_orbit_eV": 0.0, "states_at_fermi_level_with_spin_orbit_per_eV_per_atom": 0.61, "dimensions_of_bonding": 3, "is_polar": true, "nearest_neighbours_Å": {"Ba–Ir": 3.06, "Ba–Pt": 3.16, "Ba–Au": 3.33}, "neighbours": {"Ba1": "1 Ir at 3.06 Å, 2 Pt at 3.17 and 3.18 Å and 1 Au at 3.35 Å", "Ba2": "1 Ir at 3.06 Å, 2 Pt at 3.16 and 3.19 Å and 1 Au at 3.33 Å", "Ir": "6 Ba at 3.06 Å [octahedron, angles 85 to 94°]", "Pt1": "6 Ba (3 at 3.18 and 3 at 3.19 Å) [octahedron, angles 81 to 95°]", "Pt2": "6 Ba (3 at 3.16 and 3 at 3.17 Å) [octahedron, angles 85 to 93°]", "Au": "6 Ba (3 at 3.33 and 3 at 3.35 Å) [octahedron, angles 84 to 95°]"}, "shortest_distances_of_other_pairs_Å": {"Pt–Au": 3.93}, "lowest_mixture_of_other_formulas": [{"formula": "Ba2Pt", "space_group": "R-3m", "share_of_atoms": 0.6, "formation_energy_eV_per_atom": -0.723, "structure_is_from": "Alexandria"}, {"formula": "BaAu", "space_group": "Pnma", "share_of_atoms": 0.2, "formation_energy_eV_per_atom": -0.789, "structure_is_from": "the Materials Project"}, {"formula": "Ba8Ir7", "space_group": "P-6m2", "share_of_atoms": 0.167, "formation_energy_eV_per_atom": -0.312, "structure_is_from": "our own calculations"}, {"formula": "BaIr2", "space_group": "P4_332", "share_of_atoms": 0.033, "formation_energy_eV_per_atom": -0.362, "structure_is_by_analogy": true}], "energy_above_that_mixture_meV_per_atom": 83}, "structure": {"cell": {"a": 7.836, "c": 22.261}, "sites": [["Ba", "9b", 0.0011, 0.3394, 0], ["Ba", "9b", 0.0162, 0.7033, 0.1737], ["Ir", "3a", 0, 0, 0.2597], ["Pt", "3a", 0, 0, 0.0787], ["Pt", "3a", 0, 0, 0.585], ["Au", "3a", 0, 0, 0.7614]], "relaxed_in": "r²SCAN", "before_relaxation": {"source": "a calculated one from the Alexandria database", "space_group": "R3", "cell": {"a": 7.935, "c": 22.429}, "sites": [["Ba", "9b", 0.0004, 0.3388, 0], ["Ba", "9b", 0.0168, 0.7023, 0.1731], ["Ir", "3a", 0, 0, 0.2589], ["Pt", "3a", 0, 0, 0.0788], ["Pt", "3a", 0, 0, 0.585], ["Au", "3a", 0, 0, 0.7611]]}}, "notes_on_the_results": {"notes": ["The magnetic order is undecided, since no order with opposed spins was tried. DFT often gives a metal weak moments that the real one lacks, so this one's may not be real."]}, "run_times": {"relaxation_and_ground_state": ["The learned potential PET-MAD, first guess at the structure, which DFT may not use (10 atoms): 13 s on 4 vCPUs (AMD EPYC).", "Our DFT code, r²SCAN single point, 2 runs (10 atoms): 27 s (98 k-points, light settings) and 39 s (25 k-points, spin-polarised) on 4 vCPUs (Intel Xeon).", "Our DFT code, r²SCAN single point, 2 runs (10 atoms, 98 k-points, spin-polarised, light settings): 8 to 19 s each on 16 vCPUs.", "Our DFT code, r²SCAN relaxation, 2 runs (10 atoms, spin-polarised): 35 s (245 k-points, 4 steps) and 70 s (100 k-points, 5 steps) on 16 vCPUs.", "Our DFT code, r²SCAN single point with band energies (10 atoms, 245 k-points, bands at 112 k-points, spin-polarised): 35 s on 16 vCPUs (AMD EPYC).", "Our DFT code, r²SCAN single point with density of states (10 atoms, 4×4×4 k-mesh, 8×8×8 k-mesh for the density of states, spin-polarised): 21 s on 16 vCPUs (AMD EPYC).", "Our DFT code, r²SCAN+SOC single point with density of states (10 atoms, 4×4×4 k-mesh, 8×8×8 k-mesh for the density of states): 3.7 min on 16 vCPUs (Intel Xeon).", "Together these used 1.9 vCPU-hours."]}}